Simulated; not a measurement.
{"formula": "GdNi", "space_group": "Cmcm", "property": "Bader charges", "method": {"name": "r²SCAN, with Bader's analysis of the density", "program": "our DFT code", "known_error": "In our tests on over 100 crystals, our DFT code's and VASP's mean charges of an element differed by 0.01 e in the median, and by about 0.3 e at most, in perchlorates, where our DFT code's match a calculation with all the electrons."}, "notes": ["A Bader charge is not an oxidation state: in a salt it's usually smaller, and in an alloy it also counts how the atoms share the space.", "Our own script averages the atoms' charges, and gives any maximum of the density on a bond between two like atoms of a non-metal or metalloid to those atoms.", "Electrons between the atoms, as in an electride, count as an atom's unless the density has a maximum there.", "The remaining notes are on the crystal's structure and ground state.", "r²SCAN can choose the wrong magnetic order in a metal."], "structure": {"cell": {"a": 3.773, "b": 10.36, "c": 4.166}, "sites": [["Gd", "4c", 0, 0.1393, 0.25], ["Ni", "4c", 0, 0.4311, 0.25]], "relaxed_in": "r²SCAN", "starting_structure": "a measured one from the Crystallography Open Database"}, "values": {"mean_charges_e": {"Gd": 1.27, "Ni": -1.27}, "mean_basin_volumes_Å3": {"Gd": 19.4, "Ni": 21.3}}, "ground_state": {"method": "r²SCAN", "program": "our DFT code", "energy_above_hull_meV_per_atom": 0, "magnetic_order": "ferromagnetic"}, "run_times": {"this_property": ["Our DFT code, r²SCAN single point with Bader charges (4 atoms, 2,560 k-points, spin-polarised): 37 s on 16 vCPUs (AMD EPYC)."]}}